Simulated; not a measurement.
{"formula": "ScCuAuIn", "space_group": "F-43m", "property": "plasma frequency and Fermi velocity", "method": {"name": "r²SCAN", "program": "The DFT code and BoltzTraP2 26.3.1", "known_error": "In our tests on 28 metals, its plasma frequencies missed the measured ones by 13% in the median and were mostly too high, most of all in the magnets Fe and FeSn, at 1.7 and 2.6 times the measured."}, "notes": ["BoltzTraP2 interpolated the bands from 256 irreducible k-points. The sums over the Fermi surface are at 300 K, without spin–orbit coupling. The plasma frequency is Drude's, unscreened. All electrons are taken to have one mean free path λ, which isn't calculated. Correlations that make electrons heavier are left out."], "structure": {"cell": {"a": 6.568}, "sites": [["Sc", "4a", 0, 0, 0], ["Cu", "4c", 0.25, 0.25, 0.25], ["Au", "4d", 0.75, 0.75, 0.75], ["In", "4b", 0.5, 0.5, 0.5]], "relaxed_in": "r²SCAN", "starting_structure": "a calculated one from the Open Quantum Materials Database"}, "values": {"plasma_frequency_eV": 5.14, "rms_fermi_velocity_1e5_m_per_s": 6.85, "resistivity_times_mean_free_path_1e-16_ohm_m2": 13.4}, "ground_state": {"method": "r²SCAN", "program": "dft", "energy_above_hull_meV_per_atom": 58, "magnetic_order": "none"}, "notes_on_the_results": {"notes": ["On their own k-mesh, these sums have 0.38 states per eV and atom at the Fermi level."]}, "run_times": {"this_property": ["r²SCAN single point with band energies, 5 runs (4 atoms, 9×9×9 k-mesh): from 9 s (bands at 45 k-points) to 22 s (bands at 320 k-points) on 4 vCPUs (AMD EPYC), summing to 76 s.", "BoltzTraP2, band interpolation and Boltzmann transport, 3 runs (4 atoms, 4 bands): from 8 s (45 irreducible k-points) to 10 s (256 irreducible k-points) on 4 vCPUs (AMD EPYC), summing to 26 s.", "Together these used 6.8 vCPU-minutes."]}}